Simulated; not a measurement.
{"formula": "MnCaSiO4", "space_group": "Pnma", "property": "random alloy", "of": {"alloy": "(Mn1-xCax)2SiO4", "x": 0.5}, "method": {"name": "r²SCAN+U (U = 1.7 eV on Mn) on a special quasirandom cell of 56 atoms, at 0 K and without the entropy of mixing; the gap is HSE06's without spin–orbit coupling, from that cell's highest filled level to its lowest empty one", "program": "The DFT code, and icet 4.0 for the arrangement", "known_error": "We have no test on such salts of divalent manganese, and in our tests on ten ionic halides without moments, to which it gave 4 to 6 eV, HSE06 was 1.1 to 2.6 eV narrower than the measured band gap."}, "notes": ["The gap is that of one small arrangement, whose outermost levels may lie on a few atoms, so it can differ in a larger cell.", "r²SCAN+U can choose the wrong magnetic order for an end member, or give one to a crystal that really has none.", "The distances are means over each shared site's 6 nearest atoms.", "Mn is spread evenly over 2 kinds of site, though real atoms may prefer one.", "The formation energy is relative to fcc Ca, Mn's fitted energy, diamond Si and O₂'s fitted energy."], "values": {"band_gap_eV": 4.13, "mixing_energy_meV_per_atom": 13.7, "interaction_parameter_eV_per_shared_site": 0.192, "formation_energy_eV_per_atom": -2.957, "net_spin_moment_μB_per_atom": 0.0, "mean_sizes_of_spin_moments_in_atomic_spheres_μB": {"Mn": 4.26}, "density_g_per_cm3": 3.51, "volume_Å3_per_atom": 12.64, "volume_above_vegards_law_percent": 0.0, "mean_nearest_neighbour_distances_Å": {"Mn–O": 2.26, "Ca–O": 2.34}}, "structure": {"cell": {"a": 10.896, "b": 6.491, "c": 5.004}, "sites": [[{"Mn": 0.5, "Ca": 0.5}, "4a", 0, 0, 0], [{"Mn": 0.5, "Ca": 0.5}, "4c", 0.2183, 0.25, 0.4886], ["Si", "4c", 0.4031, 0.25, 0.9271], ["O", "4c", 0.0421, 0.25, 0.7078], ["O", "4c", 0.4071, 0.25, 0.2509], ["O", "8d", 0.1636, 0.5483, 0.2926]], "relaxed_in": "r²SCAN+U", "starting_structure": "one between the relaxed Mn2SiO4 and Ca2SiO4, both begun in the structure of Mn2SiO4, which is a measured one from the Crystallography Open Database"}, "ground_state": {"method": "r²SCAN+U", "program": "dft", "energy_above_hull_meV_per_atom": 33}, "notes_on_the_results": {"notes": ["Among measured and predicted phases the hull is of CaMnSiO4 (Pnma), and lies 19 meV per atom below the end members in this structure, from which the mixing energy is taken.", "The cell's spins were started in the antiferromagnetic order that was found for Mn2SiO4. No other start was tried, so a lower state may exist, and a real alloy's spins may be disordered. The mixing energy is taken from each end member's own lowest state, which for Ca2SiO4 has no moments.", "The search for the arrangement kept half of the Ca atoms on the sites of each direction of spin, as a random alloy has them on average. The cell is partly ordered, since its pairs' correlations miss a random alloy's by up to 1.00, so its mixing energy may differ from a random alloy's.", "The structure is the supercell's average, in Mn2SiO4's symmetry, and the atoms lie up to 0.14 Å from its sites. A learned potential took the relaxation's first steps, and DFT finished it.", "The crystal lies 33 meV per atom above another structure of this formula, one from the Materials Project in space group Pnma. That structure has a formation energy of −2.990 eV per atom and 12.8 Å³ per atom, and is listed with 28 atoms in its primitive cell. On its own mesh of k-points, that structure's gap is 3.3 eV in r²SCAN+U (a full calculation may find another magnetic order, and a gap that differs by about 1 eV)."]}, "run_times": {"this_property": ["The learned potential PET-OMat, first guess at the structure, which DFT may not use (28 atoms): 11 s on 4 vCPUs (Intel Xeon).", "r²SCAN+U single point, 6 runs (28 atoms, spin-polarised): from 14 s to 25 s (both of those: 36 k-points, light settings) on 4 vCPUs (AMD EPYC), summing to 1.8 min.", "r²SCAN+U single point, 37 runs (spin-polarised): from 7 s (28 atoms, 36 k-points, light settings) to 2.2 min (56 atoms, 75 k-points) on 16 vCPUs, summing to 10 min.", "r²SCAN+U relaxation, 4 runs (spin-polarised): from 12 s (28 atoms, 36 k-points, 5 steps) to 2.5 min (56 atoms, 18 k-points, 4 steps) on 16 vCPUs, summing to 3.7 min.", "r²SCAN+U single point with band energies, 4 runs (spin-polarised): from 21 s (28 atoms, 120 k-points, bands at 20 k-points) to 21 min (56 atoms, 75 k-points, bands at 79 k-points) on 16 vCPUs, summing to 25 min.", "The learned potential PET-MAD, first guess at the structure, which DFT may not use (28 atoms): 21 s on 4 vCPUs (AMD EPYC).", "r²SCAN single point, 2 runs (28 atoms, 24 k-points, spin-polarised): 20 to 27 s each on 4 vCPUs (AMD EPYC).", "r²SCAN single point (28 atoms, 108 k-points): 10 s on 16 vCPUs (Intel Xeon).", "r²SCAN relaxation, 2 runs (28 atoms): 8 s (24 k-points, 4 steps) and 10 s (18 k-points, 6 steps) on 16 vCPUs (AMD EPYC).", "r²SCAN relaxation (28 atoms, 16 k-points, 2 steps): 15 s on 4 vCPUs (AMD EPYC).", "r²SCAN single point with band energies, 2 runs (28 atoms, 108 k-points): 13 s (bands at 25 k-points) and 21 s (bands at 64 k-points) on 16 vCPUs (AMD EPYC).", "The learned potential PET-OMat, relaxations of the shaken end members, with the choice of their supercell (56 atoms): 54 s on 4 vCPUs (AMD EPYC).", "icet and the learned potential PET-OMat, search for a special quasirandom structure, and its relaxation to start DFT from, 2 runs (56 atoms): 53 to 71 s each on 4 vCPUs (AMD EPYC).", "HSE06 single point with band energies (56 atoms, 12 k-points, bands at 1 k-point, spin-polarised): 1.9 min on 32 vCPUs (Intel Xeon).", "Together these used 12 vCPU-hours.", "Its runs, timed or not, include those on its pure end members."]}}